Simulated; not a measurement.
{"formula": "SrY2O4", "space_group": "Cmcm", "property": "point defect", "of": {"defect": "interstitial Sr"}, "method": {"name": "r²SCAN supercell at one k-point, searched from several starting structures in PBEsol, corrected for its size, and set against HSE06's band edges", "program": "VASP 6.6.1, with our DFT code for the band edges and the permittivity, and pydefect 0.10.1 for the correction"}, "notes": ["Charges from +2 to 0 were calculated, in a supercell of 70 atoms whose images lie 10.1 Å apart. There, at one mean-value k-point, away from Γ, VASP relaxed seven defect structures with PBEsol, and then, with r²SCAN, the best at each charge that the defect held. A relaxation stops, often at its first step in the second functional, once it is predicted to gain under 4 meV more in the first or 8 meV in the second, and that gain is counted. One that runs out of steps may have up to 50 meV left. The size correction (after Kumagai and Oba) uses a static permittivity of 16.2 to 19.2 by axis.", "The remaining notes are on the crystal's structure and ground state.", "The gap in r²SCAN is typically 20 to 30% too narrow, by our tests."], "caution": "Some of these results are doubtful; see the notes after them.", "values": {"host_band_gap_eV": 4.7, "stable_charges": [2, 1, 0], "further_charges_may_be_stable": true, "transition_levels": [{"charges": "+2/+1", "above_valence_band_eV": 4.58, "below_conduction_band_eV": 0.12, "kind": "shallow donor"}, {"charges": "+1/0", "above_valence_band_eV": 4.67, "below_conduction_band_eV": 0.03, "kind": "shallow donor"}], "formation_energy_with_fermi_level_at_valence_band_top_eV": {"+2": -2.88, "+1": 1.7, "0": 6.37}, "formation_energy_with_fermi_level_in_mid_gap_eV": 1.82, "growth_for_these_energies": {"favours_the_defect": "most", "chemical_potentials_from_elements_at_0_K_eV": {"Sr": 0.0}, "in_equilibrium_with": ["the phases into which the crystal would decompose, in its place", "elemental Sr"]}, "opposite_growth": {"chemical_potentials_from_elements_at_0_K_eV": {"Sr": -4.85}, "in_equilibrium_with": ["the phases into which the crystal would decompose, in its place", "O₂ gas at 1000 K and 1 bar", "solid SrO from the Materials Project"], "adds_to_formation_energy_eV": 4.85}}, "structure": {"cell": {"a": 3.363, "b": 11.15, "c": 11.096}, "sites": [["Sr", "4c", 0, 0.1128, 0.25], ["Y", "8f", 0, 0.3669, 0.0727], ["O", "4a", 0, 0, 0], ["O", "4c", 0, 0.4545, 0.25], ["O", "8f", 0, 0.2645, 0.6087]], "relaxed_in": "r²SCAN", "starting_structure": "a calculated one from the Alexandria database"}, "ground_state": {"method": "r²SCAN", "program": "our DFT code", "energy_above_hull_meV_per_atom": 32, "magnetic_order": "none"}, "notes_on_the_results": {"notes": ["Aligned by the mean electrostatic potential, HSE06's valence-band top lies 0.76 eV below r²SCAN's, and its conduction-band bottom 0.26 eV above r²SCAN's, whose gap is 3.68 eV with the supercell's settings. Unless it is said below, a deep level stays put while those edges move, so its depth changes by that edge's shift.", "The level (+2/+1) is shallow: no deeper state of its electron was found by a search that began in PBEsol, and a hydrogen-like model with a calculated band mass of 0.72 free-electron masses binds it by roughly 0.12 eV. The level (+1/0) is shallow: no deeper state of its electron was found by a search that began in PBEsol, and a hydrogen-like model with a calculated band mass of 0.72 free-electron masses binds it by roughly 0.03 eV.", "At a charge of +2, it has 6 O at 2.30 to 2.70 Å, and one Y atom has moved 2.5 Å away from it.", "These energies put the crystal 22 meV per atom above its competing phases of other formulas, which is within the functional's error, so it is taken as level with them, which narrows the chemical potentials' range or fixes them.", "No run was made at a negative charge, since the search stops where PBEsol shows no level of the defect's own for more electrons, so such a state isn't ruled out.", "O₂ is taken as no richer than at 1000 K and 1 bar, and all else is at 0 K. With the Fermi level less than 1.44 eV above the valence-band top its energy is below zero, so it would form until it had pushed the Fermi level back.", "Only its likeliest places were calculated, so a lower one may have been missed. At a charge of +2 it has pushed one Y so far that it may have taken that atom's site, and left that atom as the interstitial. The two may then cost less apart. Only the nearest neighbours are listed, so longer bonds may be left out. HSE06 often makes so wide a gap too narrow, by a few tenths of an eV or, in the widest, by over 2 eV, so levels may lie further from one edge or both than is given, and one just inside the true gap may be missed. The edges' error also passes into the formation energies of charged states, and of those with a shallow or localised carrier.", "The remaining notes are on the crystal's structure and ground state.", "The crystal lies 32 meV per atom above another structure of this formula, a measured one (COD 2002282) in space group Pnma."], "on_the_method": {"known_error": "This sort of defect wasn't checked systematically, but donors' levels deeper than 0.1 eV were 0.4 eV from measured ones on average, and anion vacancies' 0.6 eV; formation energies were 0.5 eV off for Schottky and Frenkel pairs, nearly all in halides, and a like calculation of neutral oxygen vacancies was 0.8 eV off."}}, "run_times": {"this_property": ["Our DFT code, r²SCAN single point (14 atoms, 48 k-points): 9 s on 4 vCPUs (AMD EPYC).", "Our DFT code, HSE06 single point with band energies (14 atoms, 24 k-points, bands at 1 k-point): 30 s on 16 vCPUs (AMD EPYC).", "Our DFT code, r²SCAN single point with band energies (14 atoms, 96 k-points, bands at 4 k-points): 13 s on 4 vCPUs (AMD EPYC).", "Our DFT code, r²SCAN DFPT Γ-point phonons, permittivity and Born charges with their ground state (14 atoms, 48 k-points, further k-points of its own for the field's response): 28 s on 16 vCPUs (AMD EPYC).", "pydefect, finite-size charge corrections, 7 runs: 2 to 3 s each on 4 vCPUs, summing to 19 s.", "Its runs, timed or not, include those on the perfect crystal, and any on an element, but not those behind its hull of competing phases."]}}